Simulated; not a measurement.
{"formula": "Cu2Ti5S10", "space_group": "P-1", "property": "electric field gradients and quadrupole couplings", "method": {"name": "r²SCAN", "program": "dft", "known_error": "In our tests on 74 crystals, 83 quadrupole couplings of various elements lay typically 10% from the measured ones, and within 25% four times in five, though small ones can be far off."}, "notes": ["The gradients are for atoms at rest. Vzz is the tensor's principal value of largest size. A coupling is the size of eQVzz/h, for the isotope's tabulated quadrupole moment Q (Stone, IAEA, INDC(NDS)-0833, 2021). A site's number counts its element's sites in the structure's order."], "structure": {"cell": {"a": 5.901, "b": 6.774, "c": 8.305, "alpha": 107.12, "beta": 110.33, "gamma": 90.51}, "sites": [["Cu", "2i", 0.1113, 0.7144, 0.2165], ["Ti", "1a", 0, 0, 0], ["Ti", "2i", 0.2007, 0.3977, 0.4039], ["Ti", "2i", 0.3973, 0.7995, 0.8015], ["S", "2i", 0.0199, 0.9474, 0.7009], ["S", "2i", 0.18, 0.4521, 0.699], ["S", "2i", 0.2207, 0.3499, 0.1021], ["S", "2i", 0.3818, 0.8544, 0.0996], ["S", "2i", 0.4203, 0.7481, 0.5049]], "relaxed_in": "r²SCAN", "starting_structure": "a calculated one from the Materials Project"}, "values": {"sites": {"Cu": {"Vzz_1e21_V_per_m2": 0.94, "asymmetry": 0.46, "Vzz_axis": "at 48° to its shortest bond (to S)", "isotope": "63Cu", "quadrupole_coupling_size_MHz": 5.02, "highest_NQR_line_MHz": 2.6}, "Ti1": {"Vzz_1e21_V_per_m2": -2.12, "asymmetry": 0.42, "isotope": "49Ti", "quadrupole_coupling_size_MHz": 12.7, "highest_NQR_line_MHz": 2.67}, "Ti2": {"Vzz_1e21_V_per_m2": -1.97, "asymmetry": 0.21, "isotope": "49Ti", "quadrupole_coupling_size_MHz": 11.8, "highest_NQR_line_MHz": 2.51}, "Ti3": {"Vzz_1e21_V_per_m2": -2.02, "asymmetry": 0.26, "isotope": "49Ti", "quadrupole_coupling_size_MHz": 12.1, "highest_NQR_line_MHz": 2.57}, "S1": {"Vzz_1e21_V_per_m2": 3.35, "asymmetry": 0.15, "isotope": "33S", "quadrupole_coupling_size_MHz": 5.63, "highest_NQR_line_MHz": 2.83}, "S2": {"Vzz_1e21_V_per_m2": 3.24, "asymmetry": 0.16, "isotope": "33S", "quadrupole_coupling_size_MHz": 5.43, "highest_NQR_line_MHz": 2.73}, "S3": {"Vzz_1e21_V_per_m2": -3.05, "asymmetry": 0.43, "isotope": "33S", "quadrupole_coupling_size_MHz": 5.12, "highest_NQR_line_MHz": 2.64}, "S4": {"Vzz_1e21_V_per_m2": 3.36, "asymmetry": 0.19, "isotope": "33S", "quadrupole_coupling_size_MHz": 5.64, "highest_NQR_line_MHz": 2.84}, "S5": {"Vzz_1e21_V_per_m2": 3.4, "asymmetry": 0.09, "isotope": "33S", "quadrupole_coupling_size_MHz": 5.7, "highest_NQR_line_MHz": 2.86}}}, "ground_state": {"method": "r²SCAN", "program": "dft", "energy_above_hull_meV_per_atom": 45, "magnetic_order": "none"}, "notes_on_the_results": {"notes": ["By Löwdin's projections, Cu's d orbitals hold 9.70 electrons, and dxy + dx²−y² − (dxz + dyz)/2 − dz² is +0.05, with z along the axis of Vzz. These counts move charge from anions to cations, so they compare only between sites with like neighbours, and to about 0.03 electron. A positive imbalance makes Vzz more positive, but uneven p orbitals, which aren't counted, often outweigh it.", "At Ti1, Ti2, Ti3, S1, S2, S3, S4 and S5, a coarser mesh of k-points may change the gradient by up to a quarter, or by 0.04 × 10²¹ V/m² where it is small."]}, "run_times": {"this_property": ["r²SCAN single point with electric field gradients, 2 runs (17 atoms): 25 s (330 k-points) and 49 s (720 k-points) on 16 vCPUs (AMD EPYC).", "r²SCAN single point (17 atoms, 330 k-points): 57 s on 16 vCPUs (AMD EPYC).", "Together these used 35 vCPU-minutes."]}}